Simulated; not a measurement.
{"formula": "SrCuPuS3", "space_group": "Cmcm", "property": "effective masses", "method": {"name": "r²SCAN without spin–orbit coupling or phonons, as the bare bands' conductivity masses, averaged over each edge's carriers at 300 K", "program": "The DFT code and BoltzTraP2 26.3.1", "known_error": "We have no test on magnets or on bands as narrow as its electrons', whose masses depend strongly on the functional, and whose real carriers often hop as small polarons."}, "notes": ["A carrier's mass is the harmonic mean over directions.", "The distance to the next band is the least at one k-point, among the states within 0.1 eV of the edge.", "A density-of-states mass is that of one band with both spins which would hold as many carriers.", "The moments are held in their order, which a real crystal may have lost at 300 K. Another order, even of nearly the same energy, can halve or double a heavy mass.", "Values are capped at 50 mₑ. A heavier mass is only rough, and the interpolation's noise can make it far too light.", "In reality an actinide's 5f bands are much changed by spin–orbit coupling and by correlation, which are left out, so the figures for any edge that is made of them are only a rough guide.", "Coordinates of k are in the reciprocal axes of the conventional cell.", "The remaining notes are on the crystal's structure and ground state.", "A partly filled 5f shell has several states in r²SCAN, and a calculation can end in one that is up to 0.1 eV per atom above the lowest, with another gap and another ranking of the magnetic orders.", "r²SCAN puts the filled 5f levels of plutonium too high and the empty ones too low, so the real gap may be much wider than r²SCAN's.", "r²SCAN can choose the wrong magnetic order, or give one to a crystal that really has none."], "caution": "Some of these results are doubtful; see the notes after them.", "structure": {"cell": {"a": 3.984, "b": 12.991, "c": 10.497}, "sites": [["Sr", "4c", 0, 0.251, 0.25], ["Cu", "4c", 0, 0.5277, 0.25], ["Pu", "4a", 0, 0, 0], ["S", "4c", 0, 0.9239, 0.25], ["S", "8f", 0, 0.3628, 0.5759]], "relaxed_in": "r²SCAN", "starting_structure": "a calculated one from the Alexandria database"}, "values": {"electron_mass_mₑ": 5.0, "electron_masses_by_direction_mₑ": {"along c": 2.1, "along a": 8.7, "along b": "over 50"}, "electron_density_of_states_mass_mₑ": 5.3, "effective_density_of_conduction_states_at_300_K_per_cm3": 3.1e+20, "conduction_bottom_at": "near k = (0.44, 0, 0)", "distance_to_the_next_conduction_band_of_its_spin_eV": 0.04, "distance_to_the_conduction_bottom_of_the_other_spin_eV": 0.62, "hole_mass_mₑ": 1.0, "hole_masses_by_direction_mₑ": {"along c": 0.5, "along a": 1.4, "along b": 7.8}, "hole_density_of_states_mass_mₑ": 1.0, "effective_density_of_valence_states_at_300_K_per_cm3": 2.5e+19, "valence_top_at": "Γ", "distance_to_the_next_valence_band_of_its_spin_eV": 0.18, "distance_to_the_valence_top_of_the_other_spin_eV": 1.11}, "ground_state": {"method": "r²SCAN", "program": "dft", "energy_above_hull_meV_per_atom": 0, "magnetic_order": "ferromagnetic", "kind_of_order_is_decided_in_this_method": false}, "notes_on_the_results": {"notes": ["Electrons, whose edge lies at a point near k = (0.44, 0, 0): 2.08 mₑ along c, 8.71 along a and 100 along b, with a harmonic mean of 4.95. Their density-of-states mass, that of one band with both spins which would hold as many carriers as all their valleys do, is 5.31 mₑ. At the edge's own wavevector, the next band of its spin lies 0.20 eV higher. Among the states within 0.1 eV of the edge, that vertical distance falls to about 0.04 eV. The other spin's edge lies about 0.62 eV higher.", "HSE06 puts the conduction bottom at zone-boundary point k = (0, 1, 0), so the electrons' masses may differ from these.", "The gap of these bands, 0.46 eV, is well under HSE06's, 1.26, so their edges may be other states than the real ones, or have other shapes.", "The remaining notes are on the crystal's structure and ground state.", "The ground state's moments on plutonium are the spins alone, without the orbital moments that spin–orbit coupling brings. The real moments on plutonium, and their order, may be quite different, or they may vanish.", "The magnetic order is undecided, since the lowest states are too close to rank with confidence.", "The gap depends on the order: in r²SCAN and on the same k-points, another state, with opposed spins and no net moment, has a gap that is 0.05 eV wider."]}, "run_times": {"this_property": ["r²SCAN single point with band energies, 6 runs (12 atoms, 180 k-points, spin-polarised): from 34 s (bands at 1 k-point) to 2.2 min (bands at 320 k-points) on 16 vCPUs, summing to 8.4 min.", "BoltzTraP2, band interpolation and Boltzmann transport (12 atoms, 10 bands, 531 irreducible k-points): 10 s on 4 vCPUs (AMD EPYC).", "Together these used 2.3 vCPU-hours."]}}